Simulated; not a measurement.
{"formula": "Sc3CuSi2", "space_group": "Pnma", "property": "orbital make-up of the electronic states", "method": {"name": "r²SCAN, with Löwdin's projections of the states", "program": "our DFT code", "known_error": "In our tests on 61 crystals, our DFT code and VASP agreed within 0.05 eV on a centre and 1 point on a share nine times in ten, but another choice of orbitals often changes a share by 10 to 60% of itself, and typically moves a centre by 0.1 eV, or by 0.3 for an early metal's d and 0.7 for a metal's p."}, "notes": ["Our DFT code projects the states on free atoms' orbitals, made orthogonal by Löwdin's method, and our own script averages over energy, so counts and shares are approximate.", "A shell's centre is the mean energy of the middle 80% of its filled states, over all its element's atoms, and its marks are the means around their 10% and 90% points. Its count includes its share of the bonds, so a formally empty shell has one too.", "Energies are from the Fermi level, and states are counted down to −12 eV, or −17 for Sc 3d and Si 3p. A shell may have gaps between its marks, so its centre is a mean and needn't be a level. Weight in a distant band can pull a mark far out, and the centre too.", "Densities of states are of both spins, and are converged to about 5%, except beside narrow peaks and in dips. Those at the Fermi level are averaged over about 0.1 eV, so beside a steep edge they take in its tail.", "The rest of the states lies in shells that aren't named, such as most elements' outer s, or in no orbital, as between the atoms. Most metals' empty p shells aren't projected on, so their neighbours' counts and shares take in part of that weight.", "The d shell of Sc is wide enough to take in part of the neighbours' states, so its weight in the filled states and at the Fermi level can be too high."], "values": {"filled_shells": {"Sc 3d": {"electrons_per_atom": 1.8, "centre_eV": -1.76, "lower_mark_eV": -5.5, "upper_mark_eV": -0.2}, "Cu 3d": {"electrons_per_atom": 9.6, "centre_eV": -3.91, "lower_mark_eV": -4.5, "upper_mark_eV": -2.8}, "Si 3p": {"electrons_per_atom": 3.5, "centre_eV": -2.52, "lower_mark_eV": -4.7, "upper_mark_eV": -0.9}}, "states_at_the_fermi_level_per_eV_per_atom": 0.58, "mean_states_per_eV_per_atom_in_ranges_from_the_fermi_level": {"−1.5 to 0 eV": 0.61, "−0.3 to 0 eV": 0.61, "0 to 0.3 eV": 0.59, "0 to 1.5 eV": 0.66}, "shares_at_the_fermi_level_percent": {"Sc 3d": 74, "Si 3p": 10, "Cu 3d": 3, "the rest": 13}, "states_at_the_fermi_level_per_eV_per_atom_of_its_element": {"Sc 3d": 0.86, "Cu 3d": 0.11, "Si 3p": 0.17}}, "structure": {"cell": {"a": 10.612, "b": 3.968, "c": 10.482}, "sites": [["Sc", "4c", 0.0544, 0.25, 0.1204], ["Sc", "4c", 0.212, 0.25, 0.8037], ["Sc", "4c", 0.3734, 0.25, 0.0655], ["Cu", "4c", 0.1317, 0.25, 0.3638], ["Si", "4c", 0.3085, 0.25, 0.5019], ["Si", "4c", 0.4804, 0.25, 0.814]], "relaxed_in": "r²SCAN", "starting_structure": "a calculated one from the Alexandria database"}, "ground_state": {"method": "r²SCAN", "program": "our DFT code", "energy_above_hull_meV_per_atom": 30, "magnetic_order": "none"}, "notes_on_the_results": {"notes": ["Within 1.5 eV of the Fermi level the density of states, per eV and atom and averaged over about 0.1 eV, is highest (0.89) at +0.95 eV. Within 1.5 eV of the Fermi level it is lowest (0.36) at −0.60 eV."]}, "run_times": {"this_property": ["Our DFT code, r²SCAN single point with density of states (24 atoms, 144 k-points, 833-point k-mesh for the density of states): 68 s on 16 vCPUs (AMD EPYC)."]}}